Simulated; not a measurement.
{"material": "amorphous Si₅₄Ca₄₆ oxide", "family": "silicate glasses and oxynitrides", "design": {"base": "Si", "second": "Ca", "second_percent": 46, "third": null, "third_percent": 0, "fourth": null, "fourth_percent": 0, "nitrogen": 0}, "nominal_atomic_percent": {"Ca": 18.11, "O": 60.63, "Si": 21.26}, "method": "One cell of this glass, which learned potentials quenched from the melt and DFT then relaxed. One cell's values scatter about the glass's. Springs kept the hot anions from pairing. So fast a quench leaves more disorder than a real glass has, and the composition may really crystallise or unmix. VASP then calculated the cells in r²SCAN+rVV10 at one k-point, without spin. A cell counts as relaxed if no force is over 0.15 eV/Å. A learned potential proposes how the ions follow a strain or a field, and directions in which it slides are pinned. That can leave one cell's modulus a fifth too high. The moduli are Voigt's averages, an upper bound. Neighbours are counted within 1.32 times the cation's usual distance to its three nearest anions, and their means are over the cations. The mean bond length averages each kind of bond's median. The formation energy is from the elements' crystals and molecules, whose runs had their own cutoff and k-meshes, with no correction. The electrons' responses are plain r²SCAN's. The spectrum is of independent electrons on a finer mesh, with the empty bands raised by HSE06's shift. Tauc's line is fitted where α is 30,000 to 200,000 per cm, and no gap is given where it ends well below the cells' lowest transitions. The index is at 633 nm, from ε∞ in a finite field, with that spectrum's dispersion.", "check_against_measurements": {"summary": "Against measurements on dense films and bulk glasses of oxides and oxynitrides, this method's mean error, and its root-mean-square error in a change, were: density 1% low and 5% (45 cases); Young's modulus 18% low and 21% (29 cases); index 1% high and 3% (34 cases); dielectric constant κ 3% low and 37% (76 cases); Tauc gap 13% low and 23% (31 cases, and 1 with no value). Over amorphous materials of all sorts, they were 1% high and 2% for 50 bond lengths, and 1% high and 13% for 53 coordination numbers. No formation energy or thermal conductivity was compared.", "properties": {"density": {"bar": "met", "least_change_taken_as_resolved": "12%"}, "Young's modulus": {"bar": "missed, with an error in a change of 21% (23% among films), against a bar of 11% and 64% for predicting no change", "least_change_taken_as_resolved": "26%"}, "refractive index": {"bar": "missed, with an error in a change of 4.1% among films, against a bar of 3.5% and 19% for predicting no change", "least_change_taken_as_resolved": "7%"}, "dielectric constant κ": {"bar": "missed, with an error in a change of 37% (45% among films), against a bar of 15% and 90% for predicting no change", "least_change_taken_as_resolved": "57%"}, "Tauc gap": {"bar": "missed, with an error in a change of 23%, against a bar of 9% and 39% for predicting no change", "least_change_taken_as_resolved": "26%"}, "mean bond length": {"bar": "missed, with an error in a change of 2.7% among films, against a bar of 2% and 22% for predicting no change", "least_change_taken_as_resolved": "4%"}, "mean coordination number": {"bar": "missed, with an error in a change of 13% (15% among films), against a bar of 10% and 69% for predicting no change", "least_change_taken_as_resolved": "17%"}}}, "atoms_in_the_cell": {"Ca": 18, "O": 60, "Si": 21}, "density_g_per_cm3": 2.743, "youngs_modulus_gpa": 63.781, "mean_coordination": 4.897, "mean_bond_length_angstrom": 2.048, "formation_energy_ev_per_atom": -3.201, "static_dielectric_constant": 8.095, "refractive_index": 1.618, "tauc_gap_ev": 6.408, "bulk_modulus_gpa": 59.381, "shear_modulus_gpa": 24.141, "electronic_dielectric_constant": 2.577, "hse06_gap_between_levels_at_gamma_ev": 5.648, "failures": [], "structure_from_the_learned_potential": {"cubic_cell_side_angstrom": 11.134, "positions_angstrom": {"Ca": [[5.405, 8.202, 4.177], [0.872, 3.798, 5.544], [6.309, 9.504, 7.445], [7.097, 1.404, 9.9], [4.284, 3.915, 4.642], [3.718, 6.804, 6.822], [3.008, 1.558, 8.022], [9.343, 8.517, 10.095], [6.033, 0.307, 2.373], [9.621, 1.784, 2.199], [1.974, 4.499, 1.499], [0.14, 9.542, 1.843], [5.535, 4.986, 1.432], [3.475, 7.835, 1.416], [9.545, 6.77, 7.152], [8.63, 9.301, 4.741], [8.937, 3.4, 6.895], [4.965, 4.214, 9.01]], "O": [[6.093, 3.825, 3.243], [3.315, 5.801, 2.879], [5.777, 0.888, 6.832], [2.307, 0.204, 3.302], [10.473, 7.952, 5.489], [10.707, 7.555, 0.625], [9.826, 7.833, 3.047], [6.435, 9.644, 0.636], [5.769, 10.06, 5.31], [2.171, 9.694, 1.301], [0.883, 5.348, 9.526], [10.449, 5.529, 4.277], [7.312, 7.83, 6.031], [10.755, 4.883, 7.211], [7.072, 2.813, 5.527], [3.703, 0.781, 1.104], [4.398, 9.808, 2.584], [10.36, 3.341, 9.201], [5.736, 7.314, 1.888], [6.293, 5.506, 10.402], [9.302, 1.665, 11.024], [0.592, 1.178, 9.749], [4.211, 2.127, 9.826], [1.545, 3.251, 7.815], [2.006, 7.829, 9.351], [5.985, 10.658, 9.416], [8.043, 5.346, 6.309], [2.656, 6.152, 0.163], [6.97, 2.873, 8.145], [2.439, 2.515, 4.627], [2.381, 5.461, 5.316], [0.963, 0.469, 5.509], [6.554, 8.134, 9.67], [3.332, 7.817, 4.738], [4.688, 3.256, 6.86], [7.255, 9.208, 3.011], [3.358, 5.687, 8.725], [6.15, 6.276, 7.9], [8.608, 9.608, 8.119], [9.265, 5.555, 1.875], [9.605, 10.958, 6.105], [11.057, 3.683, 2.447], [4.175, 8.937, 10.511], [1.152, 7.167, 3.5], [9.378, 1.049, 8.472], [8.528, 6.612, 9.158], [4.043, 8.854, 7.896], [8.667, 3.727, 3.587], [5.11, 1.357, 4.209], [10.939, 10.063, 10.79], [0.007, 10.243, 8.201], [3.431, 0.32, 5.852], [10.277, 0.026, 3.582], [10.235, 2.261, 5.301], [8.191, 7.792, 0.954], [5.458, 6.042, 5.425], [7.68, 1.5, 3.209], [3.842, 3.468, 0.927], [2.302, 10.419, 9.342], [5.992, 1.896, 0.621]], "Si": [[2.262, 6.225, 9.75], [0.43, 4.212, 8.443], [5.041, 0.339, 5.423], [9.885, 4.593, 3.043], [10.82, 7.13, 4.196], [9.541, 7.101, 1.565], [3.161, 10.696, 2.067], [10.559, 0.716, 5.04], [2.592, 6.546, 4.139], [3.14, 8.998, 9.192], [5.742, 9.392, 10.318], [4.402, 2.073, 0.316], [6.106, 2.497, 6.836], [0.705, 10.671, 9.633], [9.664, 10.724, 7.722], [10.21, 1.819, 9.727], [6.935, 6.537, 9.36], [6.858, 8.437, 1.681], [6.77, 6.3, 6.314], [2.34, 0.927, 4.752], [7.241, 2.904, 3.858]]}}, "structure_relaxed_by_dft": {"cubic_cell_side_angstrom": 11.12, "positions_angstrom": {"Ca": [[5.412, 8.181, 4.175], [0.875, 3.806, 5.548], [6.317, 9.489, 7.437], [7.076, 1.421, 9.898], [4.276, 3.916, 4.636], [3.696, 6.816, 6.806], [3.025, 1.576, 7.998], [9.364, 8.481, 10.072], [6.033, 0.306, 2.367], [9.607, 1.789, 2.205], [1.965, 4.503, 1.49], [0.137, 9.542, 1.86], [5.505, 4.987, 1.434], [3.478, 7.828, 1.416], [9.514, 6.754, 7.118], [8.61, 9.31, 4.731], [8.927, 3.388, 6.891], [4.968, 4.221, 8.985]], "O": [[6.081, 3.824, 3.245], [3.32, 5.801, 2.87], [5.765, 0.882, 6.829], [2.302, 0.218, 3.284], [10.468, 7.959, 5.488], [10.715, 7.518, 0.618], [9.815, 7.831, 3.037], [6.431, 9.64, 0.632], [5.791, 10.041, 5.301], [2.164, 9.669, 1.299], [0.897, 5.326, 9.542], [10.428, 5.534, 4.28], [7.297, 7.806, 6.014], [10.742, 4.884, 7.21], [7.067, 2.796, 5.525], [3.692, 0.764, 1.078], [4.397, 9.797, 2.584], [10.333, 3.344, 9.204], [5.736, 7.306, 1.884], [6.278, 5.494, 10.394], [9.266, 1.664, 11.023], [0.58, 1.185, 9.764], [4.208, 2.143, 9.812], [1.528, 3.231, 7.811], [2.009, 7.815, 9.338], [5.983, 10.654, 9.393], [8.025, 5.318, 6.287], [2.708, 6.137, 0.157], [6.957, 2.882, 8.139], [2.435, 2.513, 4.642], [2.37, 5.469, 5.307], [0.965, 0.452, 5.503], [6.538, 8.121, 9.652], [3.331, 7.827, 4.723], [4.67, 3.241, 6.85], [7.255, 9.204, 3.003], [3.352, 5.675, 8.688], [6.142, 6.255, 7.89], [8.606, 9.579, 8.106], [9.229, 5.551, 1.889], [9.586, 10.956, 6.101], [11.048, 3.691, 2.447], [4.171, 8.933, 10.503], [1.152, 7.163, 3.488], [9.357, 1.048, 8.468], [8.519, 6.601, 9.141], [4.048, 8.851, 7.886], [8.657, 3.714, 3.591], [5.109, 1.352, 4.199], [10.922, 10.044, 10.786], [0.018, 10.251, 8.191], [3.433, 0.299, 5.834], [10.259, 0.022, 3.58], [10.232, 2.266, 5.287], [8.195, 7.793, 0.938], [5.431, 6.018, 5.417], [7.673, 1.491, 3.206], [3.822, 3.453, 0.953], [2.303, 10.413, 9.342], [5.979, 1.893, 0.627]], "Si": [[2.275, 6.212, 9.737], [0.423, 4.206, 8.447], [5.043, 0.327, 5.413], [9.867, 4.59, 3.049], [10.808, 7.134, 4.189], [9.536, 7.088, 1.557], [3.158, 10.678, 2.056], [10.548, 0.714, 5.037], [2.592, 6.552, 4.126], [3.139, 8.993, 9.185], [5.739, 9.387, 10.299], [4.389, 2.07, 0.318], [6.096, 2.492, 6.83], [0.707, 10.665, 9.634], [9.652, 10.711, 7.715], [10.181, 1.82, 9.727], [6.925, 6.526, 9.352], [6.861, 8.43, 1.67], [6.75, 6.276, 6.302], [2.339, 0.92, 4.745], [7.228, 2.896, 3.857]]}}, "run_times": ["melt and quench on the learned potential PET-MAD-S 1.6 (with VASP's single points, to correct its pressure), 6 runs (99 atoms): 5,207 to 6,918 s each on 4 vCPUs (AMD EPYC).", "r²SCAN+rVV10 relaxation in VASP, 6 runs (99 atoms): 502 to 2,228 s each on 16 vCPUs (AMD EPYC).", "r²SCAN response to a field in VASP, 4 runs (99 atoms): 936 to 1,716 s each on 16 vCPUs (AMD EPYC, Intel Xeon).", "r²SCAN+rVV10 force constants in VASP, 4 runs (99 atoms): 556 to 968 s each on 16 vCPUs (AMD EPYC, Intel Xeon).", "r²SCAN+rVV10 elastic constants in VASP, 6 runs (99 atoms): 970 to 2,427 s each on 16 vCPUs (AMD EPYC).", "HSE06 levels in VASP, 4 runs (99 atoms): 161 to 261 s each on 16 vCPUs (AMD EPYC, Intel Xeon).", "r²SCAN optical spectrum in VASP, 4 runs (99 atoms): 667 to 1,109 s each on 16 vCPUs (AMD EPYC)."]}